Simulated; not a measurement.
{"formula": "LiLa2HO3", "space_group": "Immm", "property": "large polarons", "method": {"name": "r²SCAN, by Fröhlich's model and Feynman's solution of it, from the band masses, the Born charges and the vibrations at Γ", "program": "dft", "known_error": "In our tests on six simple semiconductors and halides, the electrons' coupling lay within 20% of the value that follows from measurements in five (listed by Devreese, arXiv:cond-mat/0004497) and was half of it in CuCl (whose measured phonon we took from memory), and holes, edges of d or f bands and compounds of Pb, Bi or Po weren't tested."}, "notes": ["Masses are in electron masses, at the polar phonons' energy from each band edge, and α is the Fröhlich coupling. The model leaves out short-range forces, which can trap a carrier whatever its α.", "Here k is in the reciprocal vectors of the cell that is given.", "The remaining notes are on the crystal's structure and ground state.", "The gap in r²SCAN is typically 20 to 30% too narrow, by our tests."], "values": {"electron_frohlich_coupling": 2.15, "electron_polaron_binding_meV": 146, "electron_polaron_mass_m_e": 1.1, "hole_frohlich_coupling": 2.97, "hole_polaron_binding_meV": 207, "hole_polaron_mass_m_e": 2.6, "mean_longitudinal_polar_phonon_meV": 65}, "structure": {"cell": {"a": 3.569, "b": 3.77, "c": 12.906}, "sites": [["Li", "2a", 0, 0, 0], ["La", "4i", 0, 0, 0.3636], ["O", "2d", 0.5, 0, 0.5], ["O", "4i", 0, 0, 0.1768], ["H", "2b", 0, 0.5, 0.5]], "relaxed_in": "r²SCAN", "starting_structure": "a calculated one from the Materials Project"}, "ground_state": {"method": "r²SCAN", "program": "dft", "energy_above_hull_meV_per_atom": 0, "magnetic_order": "none"}, "notes_on_the_results": {"notes": ["ε∞ is 4.96 and ε₀ is 32.8, and 1/ε∞ − 1/ε₀, as a mean over directions, is 0.171. The longitudinal polar modes that screen most lie between 49 and 113 meV.", "Electrons, at a point near k = (0, 0, 0.51): the conductivity mass is 0.70, and α uses ⟨√m⟩² = 0.75. Summed over the polar modes, α is 2.15, and with a mean phonon of 66 meV the length √(ħ/2mω) is 8.8 Å. The polaron is bound by 146 meV, and its mass is 1.1. By direction and band, the masses run from about 0.52 to 1.7 or more, so one mass stands for them only roughly.", "Holes, at the zone-boundary point k = (0, 0.5, 0.5): the conductivity mass is 0.99, and α uses ⟨√m⟩² = 1.5. Summed over the polar modes, α is 2.97, and with a mean phonon of 67 meV the length √(ħ/2mω) is 6.2 Å. The polaron is bound by 207 meV, and its mass is 2.6. With the band's anisotropy, the coupling is taken to add to the polaron's mass as α = 4.13 would in a round band. By direction and band, the masses run from about 0.61 to 39 or more, so one mass stands for them only roughly."]}, "run_times": {"this_property": ["r²SCAN DFPT Γ-point phonons, permittivity and Born charges with their ground state (7 atoms, 100 k-points, further k-points of its own for the field's response): 30 s on 4 vCPUs (AMD EPYC).", "r²SCAN single point with band energies, 2 runs (7 atoms, 100 k-points, bands at 105 k-points): 8 to 9 s each on 4 vCPUs (AMD EPYC).", "Together these used 3.1 vCPU-minutes."]}}